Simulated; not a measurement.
{"series": "Added O atoms in amorphous In–Ga–Zn oxides in which Zn is 1/4 of the cations", "what_changes": "how much of the rest is Ga, in place of In, and the rate of cooling where the members' names differ in it", "about": "These values are gathered from the members' own records, and the series may have further members that aren't given here. A pair of members is compared in the methods that have both. The methods disagree on it if two put it in opposite orders, each by more than any stated margin, and it's otherwise too close to tell if one is within that margin. Signs are counted likewise. A percentage is null where the mean size is within the margin. Agreement between methods doesn't show that they're right.", "quantities": [{"quantity": "the mean over sites of the barrier of the lowest hop found at charge −2 (the spare oxide ion moves on), in eV", "methods_and_checks": ["Plane-wave PAW DFT in our DFT code, in periodic amorphous cells of about 72 metal atoms that a learned potential quenched and r²SCAN relaxed. r²SCAN found the structures, and the hybrids are single points there. DD-PBE0 has 1/ε∞ of exact exchange, and HISS is a double range-separated hybrid. Each site is an O that was chosen at random, apart from its cell's others. \"HSE06, relaxed\" is no single point, but has each structure converged again in HSE06. At each charge DFT relaxed starting structures about the site. Where a first round of those gave a form of the wanted sort, with an even number of electrons, a learned potential proposed more. The lowest form of that sort was taken, which needn't be the lowest in the cell. Where hops were searched, it then settled, step by step, into any lower minimum that it reaches with its charge kept, either over less than 0.2 eV or, if that minimum is no hop away, by a way no higher than its lowest hop. The film wasn't annealed about it. At −2 the added O is an oxide ion like the rest, and is taken to be the one that is left over when all O are matched to the perfect film's sites by the least movement. At 0 two O are bonded, as a peroxide. The first starts lay within about 3.5 Å of the chosen O, and were followed wherever they relaxed to. The charge −1, which has one hole within 4.2 Å of the added O, was searched from their forms. A single hole counts as trapped if two atoms have at least 0.45 of its spin in r²SCAN, by Hirshfeld's moments. r²SCAN tends to spread a hole, and to distort the film too little about it. It may find none where a hybrid would, and the hybrids' single points may bind one too weakly. That, or a missed form, would make the correlation energy U too low. So a hole was also relaxed in HSE06 directly, with the metals pushed back from one O near the defect, and the spin set there. It began from r²SCAN's lowest minimum, or from the form with no hole, and r²SCAN's starts may include its result. In \"HSE06, relaxed\", levels and comparisons between sites take the lower of the two forms, unless that hole went over 4.2 Å away. Where it's over 0.1 eV the lower, those comparisons leave out the other methods' values that involve this charge, as a film's means always do. They leave out those values in every method where HSE06's hole didn't stay at the defect, and r²SCAN's lies over 0.2 eV above one that spread or went elsewhere. A hop moves the defect by over 1.5 Å, or changes which anions are bonded to each other. It keeps its charge all the way, and in r²SCAN has a barrier back of at least 0.15 eV. Ways on which the charge leaves for a band weren't aimed at, and don't count. An oxide ion often moves by pushing on the next, so any O within 3 Å of it may make that move. But where the spare's own place moves no more than 1.5 Å, it's called a rearrangement, and isn't ranked among the ion's hops. A peroxide's paths were searched without spin, so a lower one on which its two holes part would be missed. A hop's barrier is r²SCAN's highest saddle over the start, with no zero-point energy or correction for images. Where it has several, those within 0.1 eV of that one were tested too, and some lower ones, as where its prefactor is large. So was every saddle at which a peroxide's bond is over 1.6 Å long, or shared with a third O, as the hybrids raise those. Its rate adds the waiting time over any of them that lengthens the wait by a quarter or more in some method. An untested one may still be the slowest. A rate is along that one way, and counts no time in any minimum but the start. A hop's end may fall further. A single hop may be undone, so these aren't the activation energies of diffusion. A hop is a site's lowest of its sort in r²SCAN, even where the defect would sooner ionise. A site has no value where none of that sort was converged, and may have none where its search suggests a lower one, so those that have one needn't be typical. Nor has it one in a method in which the hop is shallow, with a filled level at its start or a counted saddle over the conduction edge or within 0.3 eV of it. Of a site's hops that end with the same sort of bonds among anions, only the lowest counts, and none does where a lower way was left unjoined. Two sites that lead to one form and hop count once. The methods share their sites, so they can agree on a difference that is only the sites' scatter. At 14 sites of seven such defects in two compositions, r²SCAN's search was repeated with about twice the starts and paths. Two, of F and Cl in an O's place, found lower starts and hadn't ended. Of the others' 14 lowest barriers, eight stayed within 0.05 eV, and six fell, by 3 to 23%, so a lower hop is often missed. Converged again in cells four times as large, in r²SCAN at the lower cutoff, 13 barriers moved by 0.06 eV (root mean square; 4% of their mean), and one of them by about 20%. Another, which moves 26 atoms, didn't converge there. At the same structures, 94 r²SCAN barriers, none of them O₂'s, differed in VASP by 0.05 eV (root mean square; 4% of their mean), and the oxide ion's by 9%. Against the RPA at the same structures, 131 barriers of F, Cl, N₂ and the oxide ion differed by 8% in r²SCAN, 4% in HSE06, 5% in DD-PBE0 and 14% in HISS (root mean squares, over their mean of 1.3 eV). But 31 of a peroxide were on average 5% under the RPA's in r²SCAN, and 28% over it in HSE06, 33% in DD-PBE0 and 55% in HISS. These defects' prefactors weren't tested, and nor was the harmonic approximation. We know of no measured barrier or rate that is surely this defect's, so these values are unchecked."], "members": [{"member": "In:Ga:Zn = 2:1:1, cooled at 10 K/ps", "note": "Over 12 of 16 sites, with a standard error of about 0.10. At 5 of them, in some method and with electrons at the conduction edge, the defect may sooner change its charge.", "r²SCAN": 0.85, "HSE06": 0.84, "DD-PBE0": 0.85, "HISS": 0.87, "HSE06, relaxed": 0.84}, {"member": "In:Ga:Zn = 1:2:1, cooled at 10 K/ps", "note": "Over 14 of 16 sites, with a standard error of about 0.10. At 1 of them, in some method and with electrons at the conduction edge, the defect may sooner change its charge.", "r²SCAN": 0.81, "HSE06": 0.87, "DD-PBE0": 0.89, "HISS": 0.97, "HSE06, relaxed": 0.87}], "agreement": {"margin": 0.14, "all methods": {"on_each_member's_sign": {"agree": 2, "disagree": 0}, "on_each_pair's_order": {"agree": 0, "disagree": 0, "too_close_to_tell": 1}}, "HSE06 against r²SCAN": {"on_each_member's_sign": {"agree": 2, "disagree": 0}, "on_each_pair's_order": {"agree": 0, "disagree": 0, "too_close_to_tell": 1}, "mean_difference": 0.025, "mean_absolute_difference_as_percent_of_the_mean_size": 4.2, "mean_absolute_difference_in_changes_between_members_as_percent_of_their_mean_size": null}, "DD-PBE0 against r²SCAN": {"on_each_member's_sign": {"agree": 2, "disagree": 0}, "on_each_pair's_order": {"agree": 0, "disagree": 0, "too_close_to_tell": 1}, "mean_difference": 0.04, "mean_absolute_difference_as_percent_of_the_mean_size": 4.8, "mean_absolute_difference_in_changes_between_members_as_percent_of_their_mean_size": null}, "HISS against r²SCAN": {"on_each_member's_sign": {"agree": 2, "disagree": 0}, "on_each_pair's_order": {"agree": 0, "disagree": 0, "too_close_to_tell": 1}, "mean_difference": 0.09, "mean_absolute_difference_as_percent_of_the_mean_size": 10.8, "mean_absolute_difference_in_changes_between_members_as_percent_of_their_mean_size": null}, "HSE06, relaxed against r²SCAN": {"on_each_member's_sign": {"agree": 2, "disagree": 0}, "on_each_pair's_order": {"agree": 0, "disagree": 0, "too_close_to_tell": 1}, "mean_difference": 0.025, "mean_absolute_difference_as_percent_of_the_mean_size": 4.2, "mean_absolute_difference_in_changes_between_members_as_percent_of_their_mean_size": null}}}, {"quantity": "the mean over sites of log10 of the rate per second of the lowest hop found at charge −2 (the spare oxide ion moves on), at 400 °C", "methods_and_checks": ["Plane-wave PAW DFT in our DFT code, in periodic amorphous cells of about 72 metal atoms that a learned potential quenched and r²SCAN relaxed. r²SCAN found the structures, and the hybrids are single points there. DD-PBE0 has 1/ε∞ of exact exchange, and HISS is a double range-separated hybrid. Each site is an O that was chosen at random, apart from its cell's others. \"HSE06, relaxed\" is no single point, but has each structure converged again in HSE06. At each charge DFT relaxed starting structures about the site. Where a first round of those gave a form of the wanted sort, with an even number of electrons, a learned potential proposed more. The lowest form of that sort was taken, which needn't be the lowest in the cell. Where hops were searched, it then settled, step by step, into any lower minimum that it reaches with its charge kept, either over less than 0.2 eV or, if that minimum is no hop away, by a way no higher than its lowest hop. The film wasn't annealed about it. At −2 the added O is an oxide ion like the rest, and is taken to be the one that is left over when all O are matched to the perfect film's sites by the least movement. At 0 two O are bonded, as a peroxide. The first starts lay within about 3.5 Å of the chosen O, and were followed wherever they relaxed to. The charge −1, which has one hole within 4.2 Å of the added O, was searched from their forms. A single hole counts as trapped if two atoms have at least 0.45 of its spin in r²SCAN, by Hirshfeld's moments. r²SCAN tends to spread a hole, and to distort the film too little about it. It may find none where a hybrid would, and the hybrids' single points may bind one too weakly. That, or a missed form, would make the correlation energy U too low. So a hole was also relaxed in HSE06 directly, with the metals pushed back from one O near the defect, and the spin set there. It began from r²SCAN's lowest minimum, or from the form with no hole, and r²SCAN's starts may include its result. In \"HSE06, relaxed\", levels and comparisons between sites take the lower of the two forms, unless that hole went over 4.2 Å away. Where it's over 0.1 eV the lower, those comparisons leave out the other methods' values that involve this charge, as a film's means always do. They leave out those values in every method where HSE06's hole didn't stay at the defect, and r²SCAN's lies over 0.2 eV above one that spread or went elsewhere. A hop moves the defect by over 1.5 Å, or changes which anions are bonded to each other. It keeps its charge all the way, and in r²SCAN has a barrier back of at least 0.15 eV. Ways on which the charge leaves for a band weren't aimed at, and don't count. An oxide ion often moves by pushing on the next, so any O within 3 Å of it may make that move. But where the spare's own place moves no more than 1.5 Å, it's called a rearrangement, and isn't ranked among the ion's hops. A peroxide's paths were searched without spin, so a lower one on which its two holes part would be missed. A hop's barrier is r²SCAN's highest saddle over the start, with no zero-point energy or correction for images. Where it has several, those within 0.1 eV of that one were tested too, and some lower ones, as where its prefactor is large. So was every saddle at which a peroxide's bond is over 1.6 Å long, or shared with a third O, as the hybrids raise those. Its rate adds the waiting time over any of them that lengthens the wait by a quarter or more in some method. An untested one may still be the slowest. A rate is along that one way, and counts no time in any minimum but the start. A hop's end may fall further. A single hop may be undone, so these aren't the activation energies of diffusion. A hop is a site's lowest of its sort in r²SCAN, even where the defect would sooner ionise. A site has no value where none of that sort was converged, and may have none where its search suggests a lower one, so those that have one needn't be typical. Nor has it one in a method in which the hop is shallow, with a filled level at its start or a counted saddle over the conduction edge or within 0.3 eV of it. Of a site's hops that end with the same sort of bonds among anions, only the lowest counts, and none does where a lower way was left unjoined. Rates are from harmonic transition-state theory with quantum modes and no thermal expansion, times Skodje and Truhlar's tunnelling factor for a parabolic barrier. A prefactor is one saddle's rate divided by exp(−barrier/kT), so it includes the zero-point energy, which the barrier leaves out. Every method's rate has r²SCAN's prefactor, in which any other mode within 15 cm⁻¹ of zero counts as 15. Two sites that lead to one form and hop count once. The methods share their sites, so they can agree on a difference that is only the sites' scatter. At 14 sites of seven such defects in two compositions, r²SCAN's search was repeated with about twice the starts and paths. Two, of F and Cl in an O's place, found lower starts and hadn't ended. Of the others' 14 lowest barriers, eight stayed within 0.05 eV, and six fell, by 3 to 23%, so a lower hop is often missed. Converged again in cells four times as large, in r²SCAN at the lower cutoff, 13 barriers moved by 0.06 eV (root mean square; 4% of their mean), and one of them by about 20%. Another, which moves 26 atoms, didn't converge there. At the same structures, 94 r²SCAN barriers, none of them O₂'s, differed in VASP by 0.05 eV (root mean square; 4% of their mean), and the oxide ion's by 9%. Against the RPA at the same structures, 131 barriers of F, Cl, N₂ and the oxide ion differed by 8% in r²SCAN, 4% in HSE06, 5% in DD-PBE0 and 14% in HISS (root mean squares, over their mean of 1.3 eV). But 31 of a peroxide were on average 5% under the RPA's in r²SCAN, and 28% over it in HSE06, 33% in DD-PBE0 and 55% in HISS. These defects' prefactors weren't tested, and nor was the harmonic approximation. We know of no measured barrier or rate that is surely this defect's, so these values are unchecked."], "members": [{"member": "In:Ga:Zn = 2:1:1, cooled at 10 K/ps", "note": "Over 12 of 16 sites, with a standard error of about 0.74. At 5 of them, in some method and with electrons at the conduction edge, the defect may sooner change its charge.", "r²SCAN": 6.6, "HSE06": 6.7, "DD-PBE0": 6.7, "HISS": 6.5, "HSE06, relaxed": 6.7}, {"member": "In:Ga:Zn = 1:2:1, cooled at 10 K/ps", "note": "Over 14 of 16 sites, with a standard error of about 0.64. At 1 of them, in some method and with electrons at the conduction edge, the defect may sooner change its charge.", "r²SCAN": 7.3, "HSE06": 6.9, "DD-PBE0": 6.7, "HISS": 6.1, "HSE06, relaxed": 6.9}], "agreement": {"margin": 1.05, "all methods": {"on_each_member's_sign": {"agree": 2, "disagree": 0}, "on_each_pair's_order": {"agree": 0, "disagree": 0, "too_close_to_tell": 1}}, "HSE06 against r²SCAN": {"on_each_member's_sign": {"agree": 2, "disagree": 0}, "on_each_pair's_order": {"agree": 0, "disagree": 0, "too_close_to_tell": 1}, "mean_difference": -0.15, "mean_absolute_difference_as_percent_of_the_mean_size": 3.6, "mean_absolute_difference_in_changes_between_members_as_percent_of_their_mean_size": null}, "DD-PBE0 against r²SCAN": {"on_each_member's_sign": {"agree": 2, "disagree": 0}, "on_each_pair's_order": {"agree": 0, "disagree": 0, "too_close_to_tell": 1}, "mean_difference": -0.25, "mean_absolute_difference_as_percent_of_the_mean_size": 5.0, "mean_absolute_difference_in_changes_between_members_as_percent_of_their_mean_size": null}, "HISS against r²SCAN": {"on_each_member's_sign": {"agree": 2, "disagree": 0}, "on_each_pair's_order": {"agree": 0, "disagree": 0, "too_close_to_tell": 1}, "mean_difference": -0.65, "mean_absolute_difference_as_percent_of_the_mean_size": 9.4, "mean_absolute_difference_in_changes_between_members_as_percent_of_their_mean_size": null}, "HSE06, relaxed against r²SCAN": {"on_each_member's_sign": {"agree": 2, "disagree": 0}, "on_each_pair's_order": {"agree": 0, "disagree": 0, "too_close_to_tell": 1}, "mean_difference": -0.15, "mean_absolute_difference_as_percent_of_the_mean_size": 3.6, "mean_absolute_difference_in_changes_between_members_as_percent_of_their_mean_size": null}}}, {"quantity": "the mean over sites of the barrier of the lowest hop found at charge 0 (the O–O bond passes to another pair of O), in eV", "methods_and_checks": ["Plane-wave PAW DFT in our DFT code, in periodic amorphous cells of about 72 metal atoms that a learned potential quenched and r²SCAN relaxed. r²SCAN found the structures, and the hybrids are single points there. DD-PBE0 has 1/ε∞ of exact exchange, and HISS is a double range-separated hybrid. Each site is an O that was chosen at random, apart from its cell's others. \"HSE06, relaxed\" is no single point, but has each structure converged again in HSE06. At each charge DFT relaxed starting structures about the site. Where a first round of those gave a form of the wanted sort, with an even number of electrons, a learned potential proposed more. The lowest form of that sort was taken, which needn't be the lowest in the cell. Where hops were searched, it then settled, step by step, into any lower minimum that it reaches with its charge kept, either over less than 0.2 eV or, if that minimum is no hop away, by a way no higher than its lowest hop. The film wasn't annealed about it. At −2 the added O is an oxide ion like the rest, and is taken to be the one that is left over when all O are matched to the perfect film's sites by the least movement. At 0 two O are bonded, as a peroxide. The first starts lay within about 3.5 Å of the chosen O, and were followed wherever they relaxed to. The charge −1, which has one hole within 4.2 Å of the added O, was searched from their forms. A single hole counts as trapped if two atoms have at least 0.45 of its spin in r²SCAN, by Hirshfeld's moments. r²SCAN tends to spread a hole, and to distort the film too little about it. It may find none where a hybrid would, and the hybrids' single points may bind one too weakly. That, or a missed form, would make the correlation energy U too low. So a hole was also relaxed in HSE06 directly, with the metals pushed back from one O near the defect, and the spin set there. It began from r²SCAN's lowest minimum, or from the form with no hole, and r²SCAN's starts may include its result. In \"HSE06, relaxed\", levels and comparisons between sites take the lower of the two forms, unless that hole went over 4.2 Å away. Where it's over 0.1 eV the lower, those comparisons leave out the other methods' values that involve this charge, as a film's means always do. They leave out those values in every method where HSE06's hole didn't stay at the defect, and r²SCAN's lies over 0.2 eV above one that spread or went elsewhere. A hop moves the defect by over 1.5 Å, or changes which anions are bonded to each other. It keeps its charge all the way, and in r²SCAN has a barrier back of at least 0.15 eV. Ways on which the charge leaves for a band weren't aimed at, and don't count. An oxide ion often moves by pushing on the next, so any O within 3 Å of it may make that move. But where the spare's own place moves no more than 1.5 Å, it's called a rearrangement, and isn't ranked among the ion's hops. A peroxide's paths were searched without spin, so a lower one on which its two holes part would be missed. A hop's barrier is r²SCAN's highest saddle over the start, with no zero-point energy or correction for images. Where it has several, those within 0.1 eV of that one were tested too, and some lower ones, as where its prefactor is large. So was every saddle at which a peroxide's bond is over 1.6 Å long, or shared with a third O, as the hybrids raise those. Its rate adds the waiting time over any of them that lengthens the wait by a quarter or more in some method. An untested one may still be the slowest. A rate is along that one way, and counts no time in any minimum but the start. A hop's end may fall further. A single hop may be undone, so these aren't the activation energies of diffusion. A hop is a site's lowest of its sort in r²SCAN, even where the defect would sooner ionise. A site has no value where none of that sort was converged, and may have none where its search suggests a lower one, so those that have one needn't be typical. Nor has it one in a method in which the hop is shallow, with a filled level at its start or a counted saddle over the conduction edge or within 0.3 eV of it. Of a site's hops that end with the same sort of bonds among anions, only the lowest counts, and none does where a lower way was left unjoined. Two sites that lead to one form and hop count once. The methods share their sites, so they can agree on a difference that is only the sites' scatter. At 14 sites of seven such defects in two compositions, r²SCAN's search was repeated with about twice the starts and paths. Two, of F and Cl in an O's place, found lower starts and hadn't ended. Of the others' 14 lowest barriers, eight stayed within 0.05 eV, and six fell, by 3 to 23%, so a lower hop is often missed. Converged again in cells four times as large, in r²SCAN at the lower cutoff, 13 barriers moved by 0.06 eV (root mean square; 4% of their mean), and one of them by about 20%. Another, which moves 26 atoms, didn't converge there. At the same structures, 94 r²SCAN barriers, none of them O₂'s, differed in VASP by 0.05 eV (root mean square; 4% of their mean), and the oxide ion's by 9%. Against the RPA at the same structures, 131 barriers of F, Cl, N₂ and the oxide ion differed by 8% in r²SCAN, 4% in HSE06, 5% in DD-PBE0 and 14% in HISS (root mean squares, over their mean of 1.3 eV). But 31 of a peroxide were on average 5% under the RPA's in r²SCAN, and 28% over it in HSE06, 33% in DD-PBE0 and 55% in HISS. These defects' prefactors weren't tested, and nor was the harmonic approximation. We know of no measured barrier or rate that is surely this defect's, so these values are unchecked."], "members": [{"member": "In:Ga:Zn = 2:1:1, cooled at 10 K/ps", "note": "Over 16 of 16 sites, with a standard error of about 0.06. At 16 of them, in some method and with electrons at the conduction edge, the defect may sooner change its charge.", "r²SCAN": 1.06, "HSE06": 1.41, "DD-PBE0": 1.46, "HISS": 1.71, "HSE06, relaxed": 1.41}, {"member": "In:Ga:Zn = 1:2:1, cooled at 10 K/ps", "note": "Over 15 of 16 sites, with a standard error of about 0.07. At 15 of them, in some method and with electrons at the conduction edge, the defect may sooner change its charge.", "r²SCAN": 1.13, "HSE06": 1.55, "DD-PBE0": 1.65, "HISS": 1.92, "HSE06, relaxed": 1.55}], "agreement": {"margin": 0.1, "all methods": {"on_each_member's_sign": {"agree": 2, "disagree": 0}, "on_each_pair's_order": {"agree": 0, "disagree": 0, "too_close_to_tell": 1}}, "HSE06 against r²SCAN": {"on_each_member's_sign": {"agree": 2, "disagree": 0}, "on_each_pair's_order": {"agree": 0, "disagree": 0, "too_close_to_tell": 1}, "mean_difference": 0.385, "mean_absolute_difference_as_percent_of_the_mean_size": 35.2, "mean_absolute_difference_in_changes_between_members_as_percent_of_their_mean_size": null}, "DD-PBE0 against r²SCAN": {"on_each_member's_sign": {"agree": 2, "disagree": 0}, "on_each_pair's_order": {"agree": 0, "disagree": 0, "too_close_to_tell": 1}, "mean_difference": 0.46, "mean_absolute_difference_as_percent_of_the_mean_size": 42.0, "mean_absolute_difference_in_changes_between_members_as_percent_of_their_mean_size": null}, "HISS against r²SCAN": {"on_each_member's_sign": {"agree": 2, "disagree": 0}, "on_each_pair's_order": {"agree": 0, "disagree": 0, "too_close_to_tell": 1}, "mean_difference": 0.72, "mean_absolute_difference_as_percent_of_the_mean_size": 65.8, "mean_absolute_difference_in_changes_between_members_as_percent_of_their_mean_size": null}, "HSE06, relaxed against r²SCAN": {"on_each_member's_sign": {"agree": 2, "disagree": 0}, "on_each_pair's_order": {"agree": 0, "disagree": 0, "too_close_to_tell": 1}, "mean_difference": 0.385, "mean_absolute_difference_as_percent_of_the_mean_size": 35.2, "mean_absolute_difference_in_changes_between_members_as_percent_of_their_mean_size": null}}}, {"quantity": "the mean over sites of log10 of the rate per second of the lowest hop found at charge 0 (the O–O bond passes to another pair of O), at 400 °C", "methods_and_checks": ["Plane-wave PAW DFT in our DFT code, in periodic amorphous cells of about 72 metal atoms that a learned potential quenched and r²SCAN relaxed. r²SCAN found the structures, and the hybrids are single points there. DD-PBE0 has 1/ε∞ of exact exchange, and HISS is a double range-separated hybrid. Each site is an O that was chosen at random, apart from its cell's others. \"HSE06, relaxed\" is no single point, but has each structure converged again in HSE06. At each charge DFT relaxed starting structures about the site. Where a first round of those gave a form of the wanted sort, with an even number of electrons, a learned potential proposed more. The lowest form of that sort was taken, which needn't be the lowest in the cell. Where hops were searched, it then settled, step by step, into any lower minimum that it reaches with its charge kept, either over less than 0.2 eV or, if that minimum is no hop away, by a way no higher than its lowest hop. The film wasn't annealed about it. At −2 the added O is an oxide ion like the rest, and is taken to be the one that is left over when all O are matched to the perfect film's sites by the least movement. At 0 two O are bonded, as a peroxide. The first starts lay within about 3.5 Å of the chosen O, and were followed wherever they relaxed to. The charge −1, which has one hole within 4.2 Å of the added O, was searched from their forms. A single hole counts as trapped if two atoms have at least 0.45 of its spin in r²SCAN, by Hirshfeld's moments. r²SCAN tends to spread a hole, and to distort the film too little about it. It may find none where a hybrid would, and the hybrids' single points may bind one too weakly. That, or a missed form, would make the correlation energy U too low. So a hole was also relaxed in HSE06 directly, with the metals pushed back from one O near the defect, and the spin set there. It began from r²SCAN's lowest minimum, or from the form with no hole, and r²SCAN's starts may include its result. In \"HSE06, relaxed\", levels and comparisons between sites take the lower of the two forms, unless that hole went over 4.2 Å away. Where it's over 0.1 eV the lower, those comparisons leave out the other methods' values that involve this charge, as a film's means always do. They leave out those values in every method where HSE06's hole didn't stay at the defect, and r²SCAN's lies over 0.2 eV above one that spread or went elsewhere. A hop moves the defect by over 1.5 Å, or changes which anions are bonded to each other. It keeps its charge all the way, and in r²SCAN has a barrier back of at least 0.15 eV. Ways on which the charge leaves for a band weren't aimed at, and don't count. An oxide ion often moves by pushing on the next, so any O within 3 Å of it may make that move. But where the spare's own place moves no more than 1.5 Å, it's called a rearrangement, and isn't ranked among the ion's hops. A peroxide's paths were searched without spin, so a lower one on which its two holes part would be missed. A hop's barrier is r²SCAN's highest saddle over the start, with no zero-point energy or correction for images. Where it has several, those within 0.1 eV of that one were tested too, and some lower ones, as where its prefactor is large. So was every saddle at which a peroxide's bond is over 1.6 Å long, or shared with a third O, as the hybrids raise those. Its rate adds the waiting time over any of them that lengthens the wait by a quarter or more in some method. An untested one may still be the slowest. A rate is along that one way, and counts no time in any minimum but the start. A hop's end may fall further. A single hop may be undone, so these aren't the activation energies of diffusion. A hop is a site's lowest of its sort in r²SCAN, even where the defect would sooner ionise. A site has no value where none of that sort was converged, and may have none where its search suggests a lower one, so those that have one needn't be typical. Nor has it one in a method in which the hop is shallow, with a filled level at its start or a counted saddle over the conduction edge or within 0.3 eV of it. Of a site's hops that end with the same sort of bonds among anions, only the lowest counts, and none does where a lower way was left unjoined. Rates are from harmonic transition-state theory with quantum modes and no thermal expansion, times Skodje and Truhlar's tunnelling factor for a parabolic barrier. A prefactor is one saddle's rate divided by exp(−barrier/kT), so it includes the zero-point energy, which the barrier leaves out. Every method's rate has r²SCAN's prefactor, in which any other mode within 15 cm⁻¹ of zero counts as 15. Two sites that lead to one form and hop count once. The methods share their sites, so they can agree on a difference that is only the sites' scatter. At 14 sites of seven such defects in two compositions, r²SCAN's search was repeated with about twice the starts and paths. Two, of F and Cl in an O's place, found lower starts and hadn't ended. Of the others' 14 lowest barriers, eight stayed within 0.05 eV, and six fell, by 3 to 23%, so a lower hop is often missed. Converged again in cells four times as large, in r²SCAN at the lower cutoff, 13 barriers moved by 0.06 eV (root mean square; 4% of their mean), and one of them by about 20%. Another, which moves 26 atoms, didn't converge there. At the same structures, 94 r²SCAN barriers, none of them O₂'s, differed in VASP by 0.05 eV (root mean square; 4% of their mean), and the oxide ion's by 9%. Against the RPA at the same structures, 131 barriers of F, Cl, N₂ and the oxide ion differed by 8% in r²SCAN, 4% in HSE06, 5% in DD-PBE0 and 14% in HISS (root mean squares, over their mean of 1.3 eV). But 31 of a peroxide were on average 5% under the RPA's in r²SCAN, and 28% over it in HSE06, 33% in DD-PBE0 and 55% in HISS. These defects' prefactors weren't tested, and nor was the harmonic approximation. We know of no measured barrier or rate that is surely this defect's, so these values are unchecked."], "members": [{"member": "In:Ga:Zn = 2:1:1, cooled at 10 K/ps", "note": "Over 16 of 16 sites, with a standard error of about 0.46. At 16 of them, in some method and with electrons at the conduction edge, the defect may sooner change its charge.", "r²SCAN": 5.2, "HSE06": 2.6, "DD-PBE0": 2.2, "HISS": 0.4, "HSE06, relaxed": 2.6}, {"member": "In:Ga:Zn = 1:2:1, cooled at 10 K/ps", "note": "Over 15 of 16 sites, with a standard error of about 0.49. At 15 of them, in some method and with electrons at the conduction edge, the defect may sooner change its charge.", "r²SCAN": 4.7, "HSE06": 1.6, "DD-PBE0": 0.9, "HISS": -1.2, "HSE06, relaxed": 1.6}], "agreement": {"margin": 0.69, "all methods": {"on_each_member's_sign": {"agree": 0, "disagree": 1, "too_close_to_tell": 1}, "on_each_pair's_order": {"agree": 0, "disagree": 0, "too_close_to_tell": 1}}, "HSE06 against r²SCAN": {"on_each_member's_sign": {"agree": 2, "disagree": 0}, "on_each_pair's_order": {"agree": 0, "disagree": 0, "too_close_to_tell": 1}, "mean_difference": -2.85, "mean_absolute_difference_as_percent_of_the_mean_size": 57.6, "mean_absolute_difference_in_changes_between_members_as_percent_of_their_mean_size": null}, "DD-PBE0 against r²SCAN": {"on_each_member's_sign": {"agree": 2, "disagree": 0}, "on_each_pair's_order": {"agree": 0, "disagree": 0, "too_close_to_tell": 1}, "mean_difference": -3.4, "mean_absolute_difference_as_percent_of_the_mean_size": 68.7, "mean_absolute_difference_in_changes_between_members_as_percent_of_their_mean_size": null}, "HISS against r²SCAN": {"on_each_member's_sign": {"agree": 0, "disagree": 1, "too_close_to_tell": 1}, "on_each_pair's_order": {"agree": 0, "disagree": 0, "too_close_to_tell": 1}, "mean_difference": -5.35, "mean_absolute_difference_as_percent_of_the_mean_size": 108.1, "mean_absolute_difference_in_changes_between_members_as_percent_of_their_mean_size": null}, "HSE06, relaxed against r²SCAN": {"on_each_member's_sign": {"agree": 2, "disagree": 0}, "on_each_pair's_order": {"agree": 0, "disagree": 0, "too_close_to_tell": 1}, "mean_difference": -2.85, "mean_absolute_difference_as_percent_of_the_mean_size": 57.6, "mean_absolute_difference_in_changes_between_members_as_percent_of_their_mean_size": null}}}, {"quantity": "the mean over sites of the level (0/−2) from the conduction edge, in eV", "methods_and_checks": ["Plane-wave PAW DFT in our DFT code, in periodic amorphous cells of about 72 metal atoms that a learned potential quenched and r²SCAN relaxed. r²SCAN found the structures, and the hybrids are single points there. DD-PBE0 has 1/ε∞ of exact exchange, and HISS is a double range-separated hybrid. Each site is an O that was chosen at random, apart from its cell's others. \"HSE06, relaxed\" is no single point, but has each structure converged again in HSE06. At each charge DFT relaxed starting structures about the site. Where a first round of those gave a form of the wanted sort, with an even number of electrons, a learned potential proposed more. The lowest form of that sort was taken, which needn't be the lowest in the cell. Where hops were searched, it then settled, step by step, into any lower minimum that it reaches with its charge kept, either over less than 0.2 eV or, if that minimum is no hop away, by a way no higher than its lowest hop. The film wasn't annealed about it. At −2 the added O is an oxide ion like the rest, and is taken to be the one that is left over when all O are matched to the perfect film's sites by the least movement. At 0 two O are bonded, as a peroxide. The first starts lay within about 3.5 Å of the chosen O, and were followed wherever they relaxed to. The charge −1, which has one hole within 4.2 Å of the added O, was searched from their forms. A single hole counts as trapped if two atoms have at least 0.45 of its spin in r²SCAN, by Hirshfeld's moments. r²SCAN tends to spread a hole, and to distort the film too little about it. It may find none where a hybrid would, and the hybrids' single points may bind one too weakly. That, or a missed form, would make the correlation energy U too low. So a hole was also relaxed in HSE06 directly, with the metals pushed back from one O near the defect, and the spin set there. It began from r²SCAN's lowest minimum, or from the form with no hole, and r²SCAN's starts may include its result. In \"HSE06, relaxed\", levels and comparisons between sites take the lower of the two forms, unless that hole went over 4.2 Å away. Where it's over 0.1 eV the lower, those comparisons leave out the other methods' values that involve this charge, as a film's means always do. They leave out those values in every method where HSE06's hole didn't stay at the defect, and r²SCAN's lies over 0.2 eV above one that spread or went elsewhere. A formation energy has the Fermi level at the same method's conduction edge, counts O from ½O₂ at rest, and has Kumagai and Oba's correction for a charge's images. A level (q/q′) is the Fermi level at which those charges' lowest forms tie. Unless they say otherwise, levels are counted from the same method's conduction edge in the perfect cell, with its atoms at rest, so a positive one is in the band. The valence edge is that cell's highest filled level, and a level under it means that the holes would rather be in the band. Two charges' forms may lie at different places, and what is calculated from both then includes the energy of that move. A site that has no such form, as one that traps nothing, has no value. Two sites that lead to one form count once. The methods share their sites, so they can agree on a difference that is only the sites' scatter. At 30 sites of ten such defects in three compositions, r²SCAN's search was repeated with up to twice the starts and other random shakes. Of their 55 forms, 51 kept their energy within 0.05 eV. The other four differed by 0.3 to 0.5 eV (20 to 35% of r²SCAN's mean gap), two each way, so a search can miss a lower form. In cells four times as large, relaxed again in r²SCAN at the lower cutoff and with no new search, 55 formation energies moved by 0.13 eV, and 39 levels by 0.12 (root mean squares; both about 9% of that gap). Those of charged added O, of two holes and of two trapped electrons moved by up to 0.5. At the same structures, 16 r²SCAN levels differed in VASP by 0.04 eV, and 47 formation energies by 0.08 (root mean squares; 3 and 6% of that gap). From each method's conduction edge, 27 two-electron levels of added O, and of N, F or Cl in an O's place, lay on average 0.60 eV higher in r²SCAN than in the RPA with G₀W₀'s edge, and 0.42 higher in HSE06 (20 and 14% of G₀W₀'s gap). DD-PBE0's and HISS's differed from the RPA's by 2 and 4% of it (root mean squares). No energy or level of this defect in an amorphous film was compared with a measurement, so those and their trends with composition are unchecked. We found no sound measured energy of a peroxide of In, Ga or Zn. In crystals, the enthalpies of making Li₂O₂, SrO₂ and BaO₂ from their metals' oxides and O₂ were compared with measured ones, at 298 K and with r²SCAN's harmonic modes. HSE06's were too high by 0.29 eV for each added O (a root mean square; 49% of their size), which misses our bar of 0.2 eV, DD-PBE0's by 49%, HISS's by 41% and r²SCAN's by 27%. HSE06's changes between metals were off by 17% of the measured changes, within our bar of 50%. HSE06's gap of amorphous InGaZnO₄ is 21% under measured ones, and DD-PBE0's and HISS's are 8 to 9% over."], "members": [{"member": "In:Ga:Zn = 2:1:1, cooled at 10 K/ps", "note": "Over 15 of 16 sites, with a standard error of about 0.05. Hops were searched at 16 sites, which lets a form settle lower.", "r²SCAN": -0.72, "HSE06": -0.87, "DD-PBE0": -1.24, "HISS": -1.31, "HSE06, relaxed": -0.91}, {"member": "In:Ga:Zn = 1:2:1, cooled at 10 K/ps", "note": "Over 16 of 16 sites, with a standard error of about 0.05. Hops were searched at 16 sites, which lets a form settle lower.", "r²SCAN": -1.02, "HSE06": -1.2, "DD-PBE0": -1.65, "HISS": -1.61, "HSE06, relaxed": -1.22}], "agreement": {"margin": 0.07, "all methods": {"on_each_member's_sign": {"agree": 2, "disagree": 0}, "on_each_pair's_order": {"agree": 1, "disagree": 0}}, "HSE06 against r²SCAN": {"on_each_member's_sign": {"agree": 2, "disagree": 0}, "on_each_pair's_order": {"agree": 1, "disagree": 0}, "mean_difference": -0.165, "mean_absolute_difference_as_percent_of_the_mean_size": 19.0, "mean_absolute_difference_in_changes_between_members_as_percent_of_their_mean_size": 10.0}, "DD-PBE0 against r²SCAN": {"on_each_member's_sign": {"agree": 2, "disagree": 0}, "on_each_pair's_order": {"agree": 1, "disagree": 0}, "mean_difference": -0.575, "mean_absolute_difference_as_percent_of_the_mean_size": 66.1, "mean_absolute_difference_in_changes_between_members_as_percent_of_their_mean_size": 36.7}, "HISS against r²SCAN": {"on_each_member's_sign": {"agree": 2, "disagree": 0}, "on_each_pair's_order": {"agree": 1, "disagree": 0}, "mean_difference": -0.59, "mean_absolute_difference_as_percent_of_the_mean_size": 67.8, "mean_absolute_difference_in_changes_between_members_as_percent_of_their_mean_size": 0.0}, "HSE06, relaxed against r²SCAN": {"on_each_member's_sign": {"agree": 2, "disagree": 0}, "on_each_pair's_order": {"agree": 1, "disagree": 0}, "mean_difference": -0.195, "mean_absolute_difference_as_percent_of_the_mean_size": 22.4, "mean_absolute_difference_in_changes_between_members_as_percent_of_their_mean_size": 3.3}}}, {"quantity": "the mean over sites of the level (0/−1) from the conduction edge, in eV", "methods_and_checks": ["Plane-wave PAW DFT in our DFT code, in periodic amorphous cells of about 72 metal atoms that a learned potential quenched and r²SCAN relaxed. r²SCAN found the structures, and the hybrids are single points there. DD-PBE0 has 1/ε∞ of exact exchange, and HISS is a double range-separated hybrid. Each site is an O that was chosen at random, apart from its cell's others. \"HSE06, relaxed\" is no single point, but has each structure converged again in HSE06. At each charge DFT relaxed starting structures about the site. Where a first round of those gave a form of the wanted sort, with an even number of electrons, a learned potential proposed more. The lowest form of that sort was taken, which needn't be the lowest in the cell. Where hops were searched, it then settled, step by step, into any lower minimum that it reaches with its charge kept, either over less than 0.2 eV or, if that minimum is no hop away, by a way no higher than its lowest hop. The film wasn't annealed about it. At −2 the added O is an oxide ion like the rest, and is taken to be the one that is left over when all O are matched to the perfect film's sites by the least movement. At 0 two O are bonded, as a peroxide. The first starts lay within about 3.5 Å of the chosen O, and were followed wherever they relaxed to. The charge −1, which has one hole within 4.2 Å of the added O, was searched from their forms. A single hole counts as trapped if two atoms have at least 0.45 of its spin in r²SCAN, by Hirshfeld's moments. r²SCAN tends to spread a hole, and to distort the film too little about it. It may find none where a hybrid would, and the hybrids' single points may bind one too weakly. That, or a missed form, would make the correlation energy U too low. So a hole was also relaxed in HSE06 directly, with the metals pushed back from one O near the defect, and the spin set there. It began from r²SCAN's lowest minimum, or from the form with no hole, and r²SCAN's starts may include its result. In \"HSE06, relaxed\", levels and comparisons between sites take the lower of the two forms, unless that hole went over 4.2 Å away. Where it's over 0.1 eV the lower, those comparisons leave out the other methods' values that involve this charge, as a film's means always do. They leave out those values in every method where HSE06's hole didn't stay at the defect, and r²SCAN's lies over 0.2 eV above one that spread or went elsewhere. A formation energy has the Fermi level at the same method's conduction edge, counts O from ½O₂ at rest, and has Kumagai and Oba's correction for a charge's images. A level (q/q′) is the Fermi level at which those charges' lowest forms tie. Unless they say otherwise, levels are counted from the same method's conduction edge in the perfect cell, with its atoms at rest, so a positive one is in the band. The valence edge is that cell's highest filled level, and a level under it means that the holes would rather be in the band. Two charges' forms may lie at different places, and what is calculated from both then includes the energy of that move. A site that has no such form, as one that traps nothing, has no value. Two sites that lead to one form count once. The methods share their sites, so they can agree on a difference that is only the sites' scatter. At 30 sites of ten such defects in three compositions, r²SCAN's search was repeated with up to twice the starts and other random shakes. Of their 55 forms, 51 kept their energy within 0.05 eV. The other four differed by 0.3 to 0.5 eV (20 to 35% of r²SCAN's mean gap), two each way, so a search can miss a lower form. In cells four times as large, relaxed again in r²SCAN at the lower cutoff and with no new search, 55 formation energies moved by 0.13 eV, and 39 levels by 0.12 (root mean squares; both about 9% of that gap). Those of charged added O, of two holes and of two trapped electrons moved by up to 0.5. At the same structures, 16 r²SCAN levels differed in VASP by 0.04 eV, and 47 formation energies by 0.08 (root mean squares; 3 and 6% of that gap). From each method's conduction edge, 27 two-electron levels of added O, and of N, F or Cl in an O's place, lay on average 0.60 eV higher in r²SCAN than in the RPA with G₀W₀'s edge, and 0.42 higher in HSE06 (20 and 14% of G₀W₀'s gap). DD-PBE0's and HISS's differed from the RPA's by 2 and 4% of it (root mean squares). No energy or level of this defect in an amorphous film was compared with a measurement, so those and their trends with composition are unchecked. We found no sound measured energy of a peroxide of In, Ga or Zn. In crystals, the enthalpies of making Li₂O₂, SrO₂ and BaO₂ from their metals' oxides and O₂ were compared with measured ones, at 298 K and with r²SCAN's harmonic modes. HSE06's were too high by 0.29 eV for each added O (a root mean square; 49% of their size), which misses our bar of 0.2 eV, DD-PBE0's by 49%, HISS's by 41% and r²SCAN's by 27%. HSE06's changes between metals were off by 17% of the measured changes, within our bar of 50%. HSE06's gap of amorphous InGaZnO₄ is 21% under measured ones, and DD-PBE0's and HISS's are 8 to 9% over."], "members": [{"member": "In:Ga:Zn = 2:1:1, cooled at 10 K/ps", "note": "Over 15 of 16 sites, with a standard error of about 0.07. Hops were searched at 16 sites, which lets a form settle lower.", "HSE06, relaxed": -0.51}, {"member": "In:Ga:Zn = 1:2:1, cooled at 10 K/ps", "note": "Over 16 of 16 sites, with a standard error of about 0.09. Hops were searched at 16 sites, which lets a form settle lower.", "HSE06, relaxed": -0.75}]}, {"quantity": "the mean over sites of the level (−1/−2) from the conduction edge, in eV", "methods_and_checks": ["Plane-wave PAW DFT in our DFT code, in periodic amorphous cells of about 72 metal atoms that a learned potential quenched and r²SCAN relaxed. r²SCAN found the structures, and the hybrids are single points there. DD-PBE0 has 1/ε∞ of exact exchange, and HISS is a double range-separated hybrid. Each site is an O that was chosen at random, apart from its cell's others. \"HSE06, relaxed\" is no single point, but has each structure converged again in HSE06. At each charge DFT relaxed starting structures about the site. Where a first round of those gave a form of the wanted sort, with an even number of electrons, a learned potential proposed more. The lowest form of that sort was taken, which needn't be the lowest in the cell. Where hops were searched, it then settled, step by step, into any lower minimum that it reaches with its charge kept, either over less than 0.2 eV or, if that minimum is no hop away, by a way no higher than its lowest hop. The film wasn't annealed about it. At −2 the added O is an oxide ion like the rest, and is taken to be the one that is left over when all O are matched to the perfect film's sites by the least movement. At 0 two O are bonded, as a peroxide. The first starts lay within about 3.5 Å of the chosen O, and were followed wherever they relaxed to. The charge −1, which has one hole within 4.2 Å of the added O, was searched from their forms. A single hole counts as trapped if two atoms have at least 0.45 of its spin in r²SCAN, by Hirshfeld's moments. r²SCAN tends to spread a hole, and to distort the film too little about it. It may find none where a hybrid would, and the hybrids' single points may bind one too weakly. That, or a missed form, would make the correlation energy U too low. So a hole was also relaxed in HSE06 directly, with the metals pushed back from one O near the defect, and the spin set there. It began from r²SCAN's lowest minimum, or from the form with no hole, and r²SCAN's starts may include its result. In \"HSE06, relaxed\", levels and comparisons between sites take the lower of the two forms, unless that hole went over 4.2 Å away. Where it's over 0.1 eV the lower, those comparisons leave out the other methods' values that involve this charge, as a film's means always do. They leave out those values in every method where HSE06's hole didn't stay at the defect, and r²SCAN's lies over 0.2 eV above one that spread or went elsewhere. A formation energy has the Fermi level at the same method's conduction edge, counts O from ½O₂ at rest, and has Kumagai and Oba's correction for a charge's images. A level (q/q′) is the Fermi level at which those charges' lowest forms tie. Unless they say otherwise, levels are counted from the same method's conduction edge in the perfect cell, with its atoms at rest, so a positive one is in the band. The valence edge is that cell's highest filled level, and a level under it means that the holes would rather be in the band. Two charges' forms may lie at different places, and what is calculated from both then includes the energy of that move. A site that has no such form, as one that traps nothing, has no value. Two sites that lead to one form count once. The methods share their sites, so they can agree on a difference that is only the sites' scatter. At 30 sites of ten such defects in three compositions, r²SCAN's search was repeated with up to twice the starts and other random shakes. Of their 55 forms, 51 kept their energy within 0.05 eV. The other four differed by 0.3 to 0.5 eV (20 to 35% of r²SCAN's mean gap), two each way, so a search can miss a lower form. In cells four times as large, relaxed again in r²SCAN at the lower cutoff and with no new search, 55 formation energies moved by 0.13 eV, and 39 levels by 0.12 (root mean squares; both about 9% of that gap). Those of charged added O, of two holes and of two trapped electrons moved by up to 0.5. At the same structures, 16 r²SCAN levels differed in VASP by 0.04 eV, and 47 formation energies by 0.08 (root mean squares; 3 and 6% of that gap). From each method's conduction edge, 27 two-electron levels of added O, and of N, F or Cl in an O's place, lay on average 0.60 eV higher in r²SCAN than in the RPA with G₀W₀'s edge, and 0.42 higher in HSE06 (20 and 14% of G₀W₀'s gap). DD-PBE0's and HISS's differed from the RPA's by 2 and 4% of it (root mean squares). No energy or level of this defect in an amorphous film was compared with a measurement, so those and their trends with composition are unchecked. We found no sound measured energy of a peroxide of In, Ga or Zn. In crystals, the enthalpies of making Li₂O₂, SrO₂ and BaO₂ from their metals' oxides and O₂ were compared with measured ones, at 298 K and with r²SCAN's harmonic modes. HSE06's were too high by 0.29 eV for each added O (a root mean square; 49% of their size), which misses our bar of 0.2 eV, DD-PBE0's by 49%, HISS's by 41% and r²SCAN's by 27%. HSE06's changes between metals were off by 17% of the measured changes, within our bar of 50%. HSE06's gap of amorphous InGaZnO₄ is 21% under measured ones, and DD-PBE0's and HISS's are 8 to 9% over."], "members": [{"member": "In:Ga:Zn = 2:1:1, cooled at 10 K/ps", "note": "Over 13 of 16 sites, with a standard error of about 0.07. Hops were searched at 16 sites, which lets a form settle lower.", "HSE06, relaxed": -1.32}, {"member": "In:Ga:Zn = 1:2:1, cooled at 10 K/ps", "note": "Over 15 of 16 sites, with a standard error of about 0.06. Hops were searched at 16 sites, which lets a form settle lower.", "HSE06, relaxed": -1.7}]}, {"quantity": "the mean over sites of the level (0/−2) over the valence edge, in eV", "methods_and_checks": ["Plane-wave PAW DFT in our DFT code, in periodic amorphous cells of about 72 metal atoms that a learned potential quenched and r²SCAN relaxed. r²SCAN found the structures, and the hybrids are single points there. DD-PBE0 has 1/ε∞ of exact exchange, and HISS is a double range-separated hybrid. Each site is an O that was chosen at random, apart from its cell's others. \"HSE06, relaxed\" is no single point, but has each structure converged again in HSE06. At each charge DFT relaxed starting structures about the site. Where a first round of those gave a form of the wanted sort, with an even number of electrons, a learned potential proposed more. The lowest form of that sort was taken, which needn't be the lowest in the cell. Where hops were searched, it then settled, step by step, into any lower minimum that it reaches with its charge kept, either over less than 0.2 eV or, if that minimum is no hop away, by a way no higher than its lowest hop. The film wasn't annealed about it. At −2 the added O is an oxide ion like the rest, and is taken to be the one that is left over when all O are matched to the perfect film's sites by the least movement. At 0 two O are bonded, as a peroxide. The first starts lay within about 3.5 Å of the chosen O, and were followed wherever they relaxed to. The charge −1, which has one hole within 4.2 Å of the added O, was searched from their forms. A single hole counts as trapped if two atoms have at least 0.45 of its spin in r²SCAN, by Hirshfeld's moments. r²SCAN tends to spread a hole, and to distort the film too little about it. It may find none where a hybrid would, and the hybrids' single points may bind one too weakly. That, or a missed form, would make the correlation energy U too low. So a hole was also relaxed in HSE06 directly, with the metals pushed back from one O near the defect, and the spin set there. It began from r²SCAN's lowest minimum, or from the form with no hole, and r²SCAN's starts may include its result. In \"HSE06, relaxed\", levels and comparisons between sites take the lower of the two forms, unless that hole went over 4.2 Å away. Where it's over 0.1 eV the lower, those comparisons leave out the other methods' values that involve this charge, as a film's means always do. They leave out those values in every method where HSE06's hole didn't stay at the defect, and r²SCAN's lies over 0.2 eV above one that spread or went elsewhere. A formation energy has the Fermi level at the same method's conduction edge, counts O from ½O₂ at rest, and has Kumagai and Oba's correction for a charge's images. A level (q/q′) is the Fermi level at which those charges' lowest forms tie. Unless they say otherwise, levels are counted from the same method's conduction edge in the perfect cell, with its atoms at rest, so a positive one is in the band. The valence edge is that cell's highest filled level, and a level under it means that the holes would rather be in the band. Two charges' forms may lie at different places, and what is calculated from both then includes the energy of that move. A site that has no such form, as one that traps nothing, has no value. Two sites that lead to one form count once. The methods share their sites, so they can agree on a difference that is only the sites' scatter. At 30 sites of ten such defects in three compositions, r²SCAN's search was repeated with up to twice the starts and other random shakes. Of their 55 forms, 51 kept their energy within 0.05 eV. The other four differed by 0.3 to 0.5 eV (20 to 35% of r²SCAN's mean gap), two each way, so a search can miss a lower form. In cells four times as large, relaxed again in r²SCAN at the lower cutoff and with no new search, 55 formation energies moved by 0.13 eV, and 39 levels by 0.12 (root mean squares; both about 9% of that gap). Those of charged added O, of two holes and of two trapped electrons moved by up to 0.5. At the same structures, 16 r²SCAN levels differed in VASP by 0.04 eV, and 47 formation energies by 0.08 (root mean squares; 3 and 6% of that gap). From each method's conduction edge, 27 two-electron levels of added O, and of N, F or Cl in an O's place, lay on average 0.60 eV higher in r²SCAN than in the RPA with G₀W₀'s edge, and 0.42 higher in HSE06 (20 and 14% of G₀W₀'s gap). DD-PBE0's and HISS's differed from the RPA's by 2 and 4% of it (root mean squares). No energy or level of this defect in an amorphous film was compared with a measurement, so those and their trends with composition are unchecked. We found no sound measured energy of a peroxide of In, Ga or Zn. In crystals, the enthalpies of making Li₂O₂, SrO₂ and BaO₂ from their metals' oxides and O₂ were compared with measured ones, at 298 K and with r²SCAN's harmonic modes. HSE06's were too high by 0.29 eV for each added O (a root mean square; 49% of their size), which misses our bar of 0.2 eV, DD-PBE0's by 49%, HISS's by 41% and r²SCAN's by 27%. HSE06's changes between metals were off by 17% of the measured changes, within our bar of 50%. HSE06's gap of amorphous InGaZnO₄ is 21% under measured ones, and DD-PBE0's and HISS's are 8 to 9% over."], "members": [{"member": "In:Ga:Zn = 2:1:1, cooled at 10 K/ps", "note": "Over 15 of 16 sites, with a standard error of about 0.05. Hops were searched at 16 sites, which lets a form settle lower.", "r²SCAN": 0.52, "HSE06": 1.45, "DD-PBE0": 1.94, "HISS": 1.95, "HSE06, relaxed": 1.49}, {"member": "In:Ga:Zn = 1:2:1, cooled at 10 K/ps", "note": "Over 16 of 16 sites, with a standard error of about 0.07. Hops were searched at 16 sites, which lets a form settle lower.", "r²SCAN": 0.58, "HSE06": 1.55, "DD-PBE0": 2.16, "HISS": 2.07, "HSE06, relaxed": 1.57}], "agreement": {"margin": 0.09, "all methods": {"on_each_member's_sign": {"agree": 2, "disagree": 0}, "on_each_pair's_order": {"agree": 0, "disagree": 0, "too_close_to_tell": 1}}, "HSE06 against r²SCAN": {"on_each_member's_sign": {"agree": 2, "disagree": 0}, "on_each_pair's_order": {"agree": 0, "disagree": 0, "too_close_to_tell": 1}, "mean_difference": 0.95, "mean_absolute_difference_as_percent_of_the_mean_size": 172.7, "mean_absolute_difference_in_changes_between_members_as_percent_of_their_mean_size": null}, "DD-PBE0 against r²SCAN": {"on_each_member's_sign": {"agree": 2, "disagree": 0}, "on_each_pair's_order": {"agree": 0, "disagree": 0, "too_close_to_tell": 1}, "mean_difference": 1.5, "mean_absolute_difference_as_percent_of_the_mean_size": 272.7, "mean_absolute_difference_in_changes_between_members_as_percent_of_their_mean_size": null}, "HISS against r²SCAN": {"on_each_member's_sign": {"agree": 2, "disagree": 0}, "on_each_pair's_order": {"agree": 0, "disagree": 0, "too_close_to_tell": 1}, "mean_difference": 1.46, "mean_absolute_difference_as_percent_of_the_mean_size": 265.5, "mean_absolute_difference_in_changes_between_members_as_percent_of_their_mean_size": null}, "HSE06, relaxed against r²SCAN": {"on_each_member's_sign": {"agree": 2, "disagree": 0}, "on_each_pair's_order": {"agree": 0, "disagree": 0, "too_close_to_tell": 1}, "mean_difference": 0.98, "mean_absolute_difference_as_percent_of_the_mean_size": 178.2, "mean_absolute_difference_in_changes_between_members_as_percent_of_their_mean_size": null}}}, {"quantity": "the mean over sites of the level (0/−1) over the valence edge, in eV", "methods_and_checks": ["Plane-wave PAW DFT in our DFT code, in periodic amorphous cells of about 72 metal atoms that a learned potential quenched and r²SCAN relaxed. r²SCAN found the structures, and the hybrids are single points there. DD-PBE0 has 1/ε∞ of exact exchange, and HISS is a double range-separated hybrid. Each site is an O that was chosen at random, apart from its cell's others. \"HSE06, relaxed\" is no single point, but has each structure converged again in HSE06. At each charge DFT relaxed starting structures about the site. Where a first round of those gave a form of the wanted sort, with an even number of electrons, a learned potential proposed more. The lowest form of that sort was taken, which needn't be the lowest in the cell. Where hops were searched, it then settled, step by step, into any lower minimum that it reaches with its charge kept, either over less than 0.2 eV or, if that minimum is no hop away, by a way no higher than its lowest hop. The film wasn't annealed about it. At −2 the added O is an oxide ion like the rest, and is taken to be the one that is left over when all O are matched to the perfect film's sites by the least movement. At 0 two O are bonded, as a peroxide. The first starts lay within about 3.5 Å of the chosen O, and were followed wherever they relaxed to. The charge −1, which has one hole within 4.2 Å of the added O, was searched from their forms. A single hole counts as trapped if two atoms have at least 0.45 of its spin in r²SCAN, by Hirshfeld's moments. r²SCAN tends to spread a hole, and to distort the film too little about it. It may find none where a hybrid would, and the hybrids' single points may bind one too weakly. That, or a missed form, would make the correlation energy U too low. So a hole was also relaxed in HSE06 directly, with the metals pushed back from one O near the defect, and the spin set there. It began from r²SCAN's lowest minimum, or from the form with no hole, and r²SCAN's starts may include its result. In \"HSE06, relaxed\", levels and comparisons between sites take the lower of the two forms, unless that hole went over 4.2 Å away. Where it's over 0.1 eV the lower, those comparisons leave out the other methods' values that involve this charge, as a film's means always do. They leave out those values in every method where HSE06's hole didn't stay at the defect, and r²SCAN's lies over 0.2 eV above one that spread or went elsewhere. A formation energy has the Fermi level at the same method's conduction edge, counts O from ½O₂ at rest, and has Kumagai and Oba's correction for a charge's images. A level (q/q′) is the Fermi level at which those charges' lowest forms tie. Unless they say otherwise, levels are counted from the same method's conduction edge in the perfect cell, with its atoms at rest, so a positive one is in the band. The valence edge is that cell's highest filled level, and a level under it means that the holes would rather be in the band. Two charges' forms may lie at different places, and what is calculated from both then includes the energy of that move. A site that has no such form, as one that traps nothing, has no value. Two sites that lead to one form count once. The methods share their sites, so they can agree on a difference that is only the sites' scatter. At 30 sites of ten such defects in three compositions, r²SCAN's search was repeated with up to twice the starts and other random shakes. Of their 55 forms, 51 kept their energy within 0.05 eV. The other four differed by 0.3 to 0.5 eV (20 to 35% of r²SCAN's mean gap), two each way, so a search can miss a lower form. In cells four times as large, relaxed again in r²SCAN at the lower cutoff and with no new search, 55 formation energies moved by 0.13 eV, and 39 levels by 0.12 (root mean squares; both about 9% of that gap). Those of charged added O, of two holes and of two trapped electrons moved by up to 0.5. At the same structures, 16 r²SCAN levels differed in VASP by 0.04 eV, and 47 formation energies by 0.08 (root mean squares; 3 and 6% of that gap). From each method's conduction edge, 27 two-electron levels of added O, and of N, F or Cl in an O's place, lay on average 0.60 eV higher in r²SCAN than in the RPA with G₀W₀'s edge, and 0.42 higher in HSE06 (20 and 14% of G₀W₀'s gap). DD-PBE0's and HISS's differed from the RPA's by 2 and 4% of it (root mean squares). No energy or level of this defect in an amorphous film was compared with a measurement, so those and their trends with composition are unchecked. We found no sound measured energy of a peroxide of In, Ga or Zn. In crystals, the enthalpies of making Li₂O₂, SrO₂ and BaO₂ from their metals' oxides and O₂ were compared with measured ones, at 298 K and with r²SCAN's harmonic modes. HSE06's were too high by 0.29 eV for each added O (a root mean square; 49% of their size), which misses our bar of 0.2 eV, DD-PBE0's by 49%, HISS's by 41% and r²SCAN's by 27%. HSE06's changes between metals were off by 17% of the measured changes, within our bar of 50%. HSE06's gap of amorphous InGaZnO₄ is 21% under measured ones, and DD-PBE0's and HISS's are 8 to 9% over."], "members": [{"member": "In:Ga:Zn = 2:1:1, cooled at 10 K/ps", "note": "Over 15 of 16 sites, with a standard error of about 0.07. Hops were searched at 16 sites, which lets a form settle lower.", "HSE06, relaxed": 1.89}, {"member": "In:Ga:Zn = 1:2:1, cooled at 10 K/ps", "note": "Over 16 of 16 sites, with a standard error of about 0.09. Hops were searched at 16 sites, which lets a form settle lower.", "HSE06, relaxed": 2.04}]}, {"quantity": "the mean over sites of the level (−1/−2) over the valence edge, in eV", "methods_and_checks": ["Plane-wave PAW DFT in our DFT code, in periodic amorphous cells of about 72 metal atoms that a learned potential quenched and r²SCAN relaxed. r²SCAN found the structures, and the hybrids are single points there. DD-PBE0 has 1/ε∞ of exact exchange, and HISS is a double range-separated hybrid. Each site is an O that was chosen at random, apart from its cell's others. \"HSE06, relaxed\" is no single point, but has each structure converged again in HSE06. At each charge DFT relaxed starting structures about the site. Where a first round of those gave a form of the wanted sort, with an even number of electrons, a learned potential proposed more. The lowest form of that sort was taken, which needn't be the lowest in the cell. Where hops were searched, it then settled, step by step, into any lower minimum that it reaches with its charge kept, either over less than 0.2 eV or, if that minimum is no hop away, by a way no higher than its lowest hop. The film wasn't annealed about it. At −2 the added O is an oxide ion like the rest, and is taken to be the one that is left over when all O are matched to the perfect film's sites by the least movement. At 0 two O are bonded, as a peroxide. The first starts lay within about 3.5 Å of the chosen O, and were followed wherever they relaxed to. The charge −1, which has one hole within 4.2 Å of the added O, was searched from their forms. A single hole counts as trapped if two atoms have at least 0.45 of its spin in r²SCAN, by Hirshfeld's moments. r²SCAN tends to spread a hole, and to distort the film too little about it. It may find none where a hybrid would, and the hybrids' single points may bind one too weakly. That, or a missed form, would make the correlation energy U too low. So a hole was also relaxed in HSE06 directly, with the metals pushed back from one O near the defect, and the spin set there. It began from r²SCAN's lowest minimum, or from the form with no hole, and r²SCAN's starts may include its result. In \"HSE06, relaxed\", levels and comparisons between sites take the lower of the two forms, unless that hole went over 4.2 Å away. Where it's over 0.1 eV the lower, those comparisons leave out the other methods' values that involve this charge, as a film's means always do. They leave out those values in every method where HSE06's hole didn't stay at the defect, and r²SCAN's lies over 0.2 eV above one that spread or went elsewhere. A formation energy has the Fermi level at the same method's conduction edge, counts O from ½O₂ at rest, and has Kumagai and Oba's correction for a charge's images. A level (q/q′) is the Fermi level at which those charges' lowest forms tie. Unless they say otherwise, levels are counted from the same method's conduction edge in the perfect cell, with its atoms at rest, so a positive one is in the band. The valence edge is that cell's highest filled level, and a level under it means that the holes would rather be in the band. Two charges' forms may lie at different places, and what is calculated from both then includes the energy of that move. A site that has no such form, as one that traps nothing, has no value. Two sites that lead to one form count once. The methods share their sites, so they can agree on a difference that is only the sites' scatter. At 30 sites of ten such defects in three compositions, r²SCAN's search was repeated with up to twice the starts and other random shakes. Of their 55 forms, 51 kept their energy within 0.05 eV. The other four differed by 0.3 to 0.5 eV (20 to 35% of r²SCAN's mean gap), two each way, so a search can miss a lower form. In cells four times as large, relaxed again in r²SCAN at the lower cutoff and with no new search, 55 formation energies moved by 0.13 eV, and 39 levels by 0.12 (root mean squares; both about 9% of that gap). Those of charged added O, of two holes and of two trapped electrons moved by up to 0.5. At the same structures, 16 r²SCAN levels differed in VASP by 0.04 eV, and 47 formation energies by 0.08 (root mean squares; 3 and 6% of that gap). From each method's conduction edge, 27 two-electron levels of added O, and of N, F or Cl in an O's place, lay on average 0.60 eV higher in r²SCAN than in the RPA with G₀W₀'s edge, and 0.42 higher in HSE06 (20 and 14% of G₀W₀'s gap). DD-PBE0's and HISS's differed from the RPA's by 2 and 4% of it (root mean squares). No energy or level of this defect in an amorphous film was compared with a measurement, so those and their trends with composition are unchecked. We found no sound measured energy of a peroxide of In, Ga or Zn. In crystals, the enthalpies of making Li₂O₂, SrO₂ and BaO₂ from their metals' oxides and O₂ were compared with measured ones, at 298 K and with r²SCAN's harmonic modes. HSE06's were too high by 0.29 eV for each added O (a root mean square; 49% of their size), which misses our bar of 0.2 eV, DD-PBE0's by 49%, HISS's by 41% and r²SCAN's by 27%. HSE06's changes between metals were off by 17% of the measured changes, within our bar of 50%. HSE06's gap of amorphous InGaZnO₄ is 21% under measured ones, and DD-PBE0's and HISS's are 8 to 9% over."], "members": [{"member": "In:Ga:Zn = 2:1:1, cooled at 10 K/ps", "note": "Over 13 of 16 sites, with a standard error of about 0.07. Hops were searched at 16 sites, which lets a form settle lower.", "HSE06, relaxed": 1.07}, {"member": "In:Ga:Zn = 1:2:1, cooled at 10 K/ps", "note": "Over 15 of 16 sites, with a standard error of about 0.08. Hops were searched at 16 sites, which lets a form settle lower.", "HSE06, relaxed": 1.08}]}, {"quantity": "the mean over sites of the correlation energy U, which is the second electron's level less the first's, in eV", "methods_and_checks": ["Plane-wave PAW DFT in our DFT code, in periodic amorphous cells of about 72 metal atoms that a learned potential quenched and r²SCAN relaxed. r²SCAN found the structures, and the hybrids are single points there. DD-PBE0 has 1/ε∞ of exact exchange, and HISS is a double range-separated hybrid. Each site is an O that was chosen at random, apart from its cell's others. \"HSE06, relaxed\" is no single point, but has each structure converged again in HSE06. At each charge DFT relaxed starting structures about the site. Where a first round of those gave a form of the wanted sort, with an even number of electrons, a learned potential proposed more. The lowest form of that sort was taken, which needn't be the lowest in the cell. Where hops were searched, it then settled, step by step, into any lower minimum that it reaches with its charge kept, either over less than 0.2 eV or, if that minimum is no hop away, by a way no higher than its lowest hop. The film wasn't annealed about it. At −2 the added O is an oxide ion like the rest, and is taken to be the one that is left over when all O are matched to the perfect film's sites by the least movement. At 0 two O are bonded, as a peroxide. The first starts lay within about 3.5 Å of the chosen O, and were followed wherever they relaxed to. The charge −1, which has one hole within 4.2 Å of the added O, was searched from their forms. A single hole counts as trapped if two atoms have at least 0.45 of its spin in r²SCAN, by Hirshfeld's moments. r²SCAN tends to spread a hole, and to distort the film too little about it. It may find none where a hybrid would, and the hybrids' single points may bind one too weakly. That, or a missed form, would make the correlation energy U too low. So a hole was also relaxed in HSE06 directly, with the metals pushed back from one O near the defect, and the spin set there. It began from r²SCAN's lowest minimum, or from the form with no hole, and r²SCAN's starts may include its result. In \"HSE06, relaxed\", levels and comparisons between sites take the lower of the two forms, unless that hole went over 4.2 Å away. Where it's over 0.1 eV the lower, those comparisons leave out the other methods' values that involve this charge, as a film's means always do. They leave out those values in every method where HSE06's hole didn't stay at the defect, and r²SCAN's lies over 0.2 eV above one that spread or went elsewhere. A formation energy has the Fermi level at the same method's conduction edge, counts O from ½O₂ at rest, and has Kumagai and Oba's correction for a charge's images. A level (q/q′) is the Fermi level at which those charges' lowest forms tie. Unless they say otherwise, levels are counted from the same method's conduction edge in the perfect cell, with its atoms at rest, so a positive one is in the band. The valence edge is that cell's highest filled level, and a level under it means that the holes would rather be in the band. Two charges' forms may lie at different places, and what is calculated from both then includes the energy of that move. A site that has no such form, as one that traps nothing, has no value. Two sites that lead to one form count once. The methods share their sites, so they can agree on a difference that is only the sites' scatter. At 30 sites of ten such defects in three compositions, r²SCAN's search was repeated with up to twice the starts and other random shakes. Of their 55 forms, 51 kept their energy within 0.05 eV. The other four differed by 0.3 to 0.5 eV (20 to 35% of r²SCAN's mean gap), two each way, so a search can miss a lower form. In cells four times as large, relaxed again in r²SCAN at the lower cutoff and with no new search, 55 formation energies moved by 0.13 eV, and 39 levels by 0.12 (root mean squares; both about 9% of that gap). Those of charged added O, of two holes and of two trapped electrons moved by up to 0.5. At the same structures, 16 r²SCAN levels differed in VASP by 0.04 eV, and 47 formation energies by 0.08 (root mean squares; 3 and 6% of that gap). From each method's conduction edge, 27 two-electron levels of added O, and of N, F or Cl in an O's place, lay on average 0.60 eV higher in r²SCAN than in the RPA with G₀W₀'s edge, and 0.42 higher in HSE06 (20 and 14% of G₀W₀'s gap). DD-PBE0's and HISS's differed from the RPA's by 2 and 4% of it (root mean squares). No energy or level of this defect in an amorphous film was compared with a measurement, so those and their trends with composition are unchecked. We found no sound measured energy of a peroxide of In, Ga or Zn. In crystals, the enthalpies of making Li₂O₂, SrO₂ and BaO₂ from their metals' oxides and O₂ were compared with measured ones, at 298 K and with r²SCAN's harmonic modes. HSE06's were too high by 0.29 eV for each added O (a root mean square; 49% of their size), which misses our bar of 0.2 eV, DD-PBE0's by 49%, HISS's by 41% and r²SCAN's by 27%. HSE06's changes between metals were off by 17% of the measured changes, within our bar of 50%. HSE06's gap of amorphous InGaZnO₄ is 21% under measured ones, and DD-PBE0's and HISS's are 8 to 9% over."], "members": [{"member": "In:Ga:Zn = 2:1:1, cooled at 10 K/ps", "note": "Over 14 of 16 sites, with a standard error of about 0.07. Hops were searched at 16 sites, which lets a form settle lower.", "HSE06, relaxed": -0.86}, {"member": "In:Ga:Zn = 1:2:1, cooled at 10 K/ps", "note": "Over 16 of 16 sites, with a standard error of about 0.11. Hops were searched at 16 sites, which lets a form settle lower.", "HSE06, relaxed": -0.94}]}, {"quantity": "the mean over sites of the formation energy at charge 0, in eV", "methods_and_checks": ["Plane-wave PAW DFT in our DFT code, in periodic amorphous cells of about 72 metal atoms that a learned potential quenched and r²SCAN relaxed. r²SCAN found the structures, and the hybrids are single points there. DD-PBE0 has 1/ε∞ of exact exchange, and HISS is a double range-separated hybrid. Each site is an O that was chosen at random, apart from its cell's others. \"HSE06, relaxed\" is no single point, but has each structure converged again in HSE06. At each charge DFT relaxed starting structures about the site. Where a first round of those gave a form of the wanted sort, with an even number of electrons, a learned potential proposed more. The lowest form of that sort was taken, which needn't be the lowest in the cell. Where hops were searched, it then settled, step by step, into any lower minimum that it reaches with its charge kept, either over less than 0.2 eV or, if that minimum is no hop away, by a way no higher than its lowest hop. The film wasn't annealed about it. At −2 the added O is an oxide ion like the rest, and is taken to be the one that is left over when all O are matched to the perfect film's sites by the least movement. At 0 two O are bonded, as a peroxide. The first starts lay within about 3.5 Å of the chosen O, and were followed wherever they relaxed to. The charge −1, which has one hole within 4.2 Å of the added O, was searched from their forms. A single hole counts as trapped if two atoms have at least 0.45 of its spin in r²SCAN, by Hirshfeld's moments. r²SCAN tends to spread a hole, and to distort the film too little about it. It may find none where a hybrid would, and the hybrids' single points may bind one too weakly. That, or a missed form, would make the correlation energy U too low. So a hole was also relaxed in HSE06 directly, with the metals pushed back from one O near the defect, and the spin set there. It began from r²SCAN's lowest minimum, or from the form with no hole, and r²SCAN's starts may include its result. In \"HSE06, relaxed\", levels and comparisons between sites take the lower of the two forms, unless that hole went over 4.2 Å away. Where it's over 0.1 eV the lower, those comparisons leave out the other methods' values that involve this charge, as a film's means always do. They leave out those values in every method where HSE06's hole didn't stay at the defect, and r²SCAN's lies over 0.2 eV above one that spread or went elsewhere. A formation energy has the Fermi level at the same method's conduction edge, counts O from ½O₂ at rest, and has Kumagai and Oba's correction for a charge's images. A level (q/q′) is the Fermi level at which those charges' lowest forms tie. Unless they say otherwise, levels are counted from the same method's conduction edge in the perfect cell, with its atoms at rest, so a positive one is in the band. The valence edge is that cell's highest filled level, and a level under it means that the holes would rather be in the band. Two charges' forms may lie at different places, and what is calculated from both then includes the energy of that move. A site that has no such form, as one that traps nothing, has no value. Two sites that lead to one form count once. The methods share their sites, so they can agree on a difference that is only the sites' scatter. At 30 sites of ten such defects in three compositions, r²SCAN's search was repeated with up to twice the starts and other random shakes. Of their 55 forms, 51 kept their energy within 0.05 eV. The other four differed by 0.3 to 0.5 eV (20 to 35% of r²SCAN's mean gap), two each way, so a search can miss a lower form. In cells four times as large, relaxed again in r²SCAN at the lower cutoff and with no new search, 55 formation energies moved by 0.13 eV, and 39 levels by 0.12 (root mean squares; both about 9% of that gap). Those of charged added O, of two holes and of two trapped electrons moved by up to 0.5. At the same structures, 16 r²SCAN levels differed in VASP by 0.04 eV, and 47 formation energies by 0.08 (root mean squares; 3 and 6% of that gap). From each method's conduction edge, 27 two-electron levels of added O, and of N, F or Cl in an O's place, lay on average 0.60 eV higher in r²SCAN than in the RPA with G₀W₀'s edge, and 0.42 higher in HSE06 (20 and 14% of G₀W₀'s gap). DD-PBE0's and HISS's differed from the RPA's by 2 and 4% of it (root mean squares). No energy or level of this defect in an amorphous film was compared with a measurement, so those and their trends with composition are unchecked. We found no sound measured energy of a peroxide of In, Ga or Zn. In crystals, the enthalpies of making Li₂O₂, SrO₂ and BaO₂ from their metals' oxides and O₂ were compared with measured ones, at 298 K and with r²SCAN's harmonic modes. HSE06's were too high by 0.29 eV for each added O (a root mean square; 49% of their size), which misses our bar of 0.2 eV, DD-PBE0's by 49%, HISS's by 41% and r²SCAN's by 27%. HSE06's changes between metals were off by 17% of the measured changes, within our bar of 50%. HSE06's gap of amorphous InGaZnO₄ is 21% under measured ones, and DD-PBE0's and HISS's are 8 to 9% over."], "members": [{"member": "In:Ga:Zn = 2:1:1, cooled at 10 K/ps", "note": "Over 16 of 16 sites, with a standard error of about 0.04. Hops were searched at 16 sites, which lets a form settle lower.", "r²SCAN": 0.7, "HSE06": 0.91, "DD-PBE0": 0.9, "HISS": 0.85, "HSE06, relaxed": 0.91}, {"member": "In:Ga:Zn = 1:2:1, cooled at 10 K/ps", "note": "Over 16 of 16 sites, with a standard error of about 0.06. Hops were searched at 16 sites, which lets a form settle lower.", "r²SCAN": 0.78, "HSE06": 0.93, "DD-PBE0": 0.91, "HISS": 0.83, "HSE06, relaxed": 0.92}], "agreement": {"margin": 0.08, "all methods": {"on_each_member's_sign": {"agree": 2, "disagree": 0}, "on_each_pair's_order": {"agree": 0, "disagree": 0, "too_close_to_tell": 1}}, "HSE06 against r²SCAN": {"on_each_member's_sign": {"agree": 2, "disagree": 0}, "on_each_pair's_order": {"agree": 0, "disagree": 0, "too_close_to_tell": 1}, "mean_difference": 0.18, "mean_absolute_difference_as_percent_of_the_mean_size": 24.3, "mean_absolute_difference_in_changes_between_members_as_percent_of_their_mean_size": 75.0}, "DD-PBE0 against r²SCAN": {"on_each_member's_sign": {"agree": 2, "disagree": 0}, "on_each_pair's_order": {"agree": 0, "disagree": 0, "too_close_to_tell": 1}, "mean_difference": 0.165, "mean_absolute_difference_as_percent_of_the_mean_size": 22.3, "mean_absolute_difference_in_changes_between_members_as_percent_of_their_mean_size": 87.5}, "HISS against r²SCAN": {"on_each_member's_sign": {"agree": 2, "disagree": 0}, "on_each_pair's_order": {"agree": 0, "disagree": 0, "too_close_to_tell": 1}, "mean_difference": 0.1, "mean_absolute_difference_as_percent_of_the_mean_size": 13.5, "mean_absolute_difference_in_changes_between_members_as_percent_of_their_mean_size": 125.0}, "HSE06, relaxed against r²SCAN": {"on_each_member's_sign": {"agree": 2, "disagree": 0}, "on_each_pair's_order": {"agree": 0, "disagree": 0, "too_close_to_tell": 1}, "mean_difference": 0.175, "mean_absolute_difference_as_percent_of_the_mean_size": 23.6, "mean_absolute_difference_in_changes_between_members_as_percent_of_their_mean_size": 87.5}}}, {"quantity": "the mean over sites of the formation energy at charge −1, in eV", "methods_and_checks": ["Plane-wave PAW DFT in our DFT code, in periodic amorphous cells of about 72 metal atoms that a learned potential quenched and r²SCAN relaxed. r²SCAN found the structures, and the hybrids are single points there. DD-PBE0 has 1/ε∞ of exact exchange, and HISS is a double range-separated hybrid. Each site is an O that was chosen at random, apart from its cell's others. \"HSE06, relaxed\" is no single point, but has each structure converged again in HSE06. At each charge DFT relaxed starting structures about the site. Where a first round of those gave a form of the wanted sort, with an even number of electrons, a learned potential proposed more. The lowest form of that sort was taken, which needn't be the lowest in the cell. Where hops were searched, it then settled, step by step, into any lower minimum that it reaches with its charge kept, either over less than 0.2 eV or, if that minimum is no hop away, by a way no higher than its lowest hop. The film wasn't annealed about it. At −2 the added O is an oxide ion like the rest, and is taken to be the one that is left over when all O are matched to the perfect film's sites by the least movement. At 0 two O are bonded, as a peroxide. The first starts lay within about 3.5 Å of the chosen O, and were followed wherever they relaxed to. The charge −1, which has one hole within 4.2 Å of the added O, was searched from their forms. A single hole counts as trapped if two atoms have at least 0.45 of its spin in r²SCAN, by Hirshfeld's moments. r²SCAN tends to spread a hole, and to distort the film too little about it. It may find none where a hybrid would, and the hybrids' single points may bind one too weakly. That, or a missed form, would make the correlation energy U too low. So a hole was also relaxed in HSE06 directly, with the metals pushed back from one O near the defect, and the spin set there. It began from r²SCAN's lowest minimum, or from the form with no hole, and r²SCAN's starts may include its result. In \"HSE06, relaxed\", levels and comparisons between sites take the lower of the two forms, unless that hole went over 4.2 Å away. Where it's over 0.1 eV the lower, those comparisons leave out the other methods' values that involve this charge, as a film's means always do. They leave out those values in every method where HSE06's hole didn't stay at the defect, and r²SCAN's lies over 0.2 eV above one that spread or went elsewhere. A formation energy has the Fermi level at the same method's conduction edge, counts O from ½O₂ at rest, and has Kumagai and Oba's correction for a charge's images. A level (q/q′) is the Fermi level at which those charges' lowest forms tie. Unless they say otherwise, levels are counted from the same method's conduction edge in the perfect cell, with its atoms at rest, so a positive one is in the band. The valence edge is that cell's highest filled level, and a level under it means that the holes would rather be in the band. Two charges' forms may lie at different places, and what is calculated from both then includes the energy of that move. A site that has no such form, as one that traps nothing, has no value. Two sites that lead to one form count once. The methods share their sites, so they can agree on a difference that is only the sites' scatter. At 30 sites of ten such defects in three compositions, r²SCAN's search was repeated with up to twice the starts and other random shakes. Of their 55 forms, 51 kept their energy within 0.05 eV. The other four differed by 0.3 to 0.5 eV (20 to 35% of r²SCAN's mean gap), two each way, so a search can miss a lower form. In cells four times as large, relaxed again in r²SCAN at the lower cutoff and with no new search, 55 formation energies moved by 0.13 eV, and 39 levels by 0.12 (root mean squares; both about 9% of that gap). Those of charged added O, of two holes and of two trapped electrons moved by up to 0.5. At the same structures, 16 r²SCAN levels differed in VASP by 0.04 eV, and 47 formation energies by 0.08 (root mean squares; 3 and 6% of that gap). From each method's conduction edge, 27 two-electron levels of added O, and of N, F or Cl in an O's place, lay on average 0.60 eV higher in r²SCAN than in the RPA with G₀W₀'s edge, and 0.42 higher in HSE06 (20 and 14% of G₀W₀'s gap). DD-PBE0's and HISS's differed from the RPA's by 2 and 4% of it (root mean squares). No energy or level of this defect in an amorphous film was compared with a measurement, so those and their trends with composition are unchecked. We found no sound measured energy of a peroxide of In, Ga or Zn. In crystals, the enthalpies of making Li₂O₂, SrO₂ and BaO₂ from their metals' oxides and O₂ were compared with measured ones, at 298 K and with r²SCAN's harmonic modes. HSE06's were too high by 0.29 eV for each added O (a root mean square; 49% of their size), which misses our bar of 0.2 eV, DD-PBE0's by 49%, HISS's by 41% and r²SCAN's by 27%. HSE06's changes between metals were off by 17% of the measured changes, within our bar of 50%. HSE06's gap of amorphous InGaZnO₄ is 21% under measured ones, and DD-PBE0's and HISS's are 8 to 9% over."], "members": [{"member": "In:Ga:Zn = 2:1:1, cooled at 10 K/ps", "note": "Over 14 of 16 sites, with a standard error of about 0.06. Hops were searched at 16 sites, which lets a form settle lower.", "HSE06, relaxed": 0.37}, {"member": "In:Ga:Zn = 1:2:1, cooled at 10 K/ps", "note": "Over 15 of 16 sites, with a standard error of about 0.07. Hops were searched at 16 sites, which lets a form settle lower.", "HSE06, relaxed": 0.18}]}, {"quantity": "the mean over sites of the formation energy at charge −2, in eV", "methods_and_checks": ["Plane-wave PAW DFT in our DFT code, in periodic amorphous cells of about 72 metal atoms that a learned potential quenched and r²SCAN relaxed. r²SCAN found the structures, and the hybrids are single points there. DD-PBE0 has 1/ε∞ of exact exchange, and HISS is a double range-separated hybrid. Each site is an O that was chosen at random, apart from its cell's others. \"HSE06, relaxed\" is no single point, but has each structure converged again in HSE06. At each charge DFT relaxed starting structures about the site. Where a first round of those gave a form of the wanted sort, with an even number of electrons, a learned potential proposed more. The lowest form of that sort was taken, which needn't be the lowest in the cell. Where hops were searched, it then settled, step by step, into any lower minimum that it reaches with its charge kept, either over less than 0.2 eV or, if that minimum is no hop away, by a way no higher than its lowest hop. The film wasn't annealed about it. At −2 the added O is an oxide ion like the rest, and is taken to be the one that is left over when all O are matched to the perfect film's sites by the least movement. At 0 two O are bonded, as a peroxide. The first starts lay within about 3.5 Å of the chosen O, and were followed wherever they relaxed to. The charge −1, which has one hole within 4.2 Å of the added O, was searched from their forms. A single hole counts as trapped if two atoms have at least 0.45 of its spin in r²SCAN, by Hirshfeld's moments. r²SCAN tends to spread a hole, and to distort the film too little about it. It may find none where a hybrid would, and the hybrids' single points may bind one too weakly. That, or a missed form, would make the correlation energy U too low. So a hole was also relaxed in HSE06 directly, with the metals pushed back from one O near the defect, and the spin set there. It began from r²SCAN's lowest minimum, or from the form with no hole, and r²SCAN's starts may include its result. In \"HSE06, relaxed\", levels and comparisons between sites take the lower of the two forms, unless that hole went over 4.2 Å away. Where it's over 0.1 eV the lower, those comparisons leave out the other methods' values that involve this charge, as a film's means always do. They leave out those values in every method where HSE06's hole didn't stay at the defect, and r²SCAN's lies over 0.2 eV above one that spread or went elsewhere. A formation energy has the Fermi level at the same method's conduction edge, counts O from ½O₂ at rest, and has Kumagai and Oba's correction for a charge's images. A level (q/q′) is the Fermi level at which those charges' lowest forms tie. Unless they say otherwise, levels are counted from the same method's conduction edge in the perfect cell, with its atoms at rest, so a positive one is in the band. The valence edge is that cell's highest filled level, and a level under it means that the holes would rather be in the band. Two charges' forms may lie at different places, and what is calculated from both then includes the energy of that move. A site that has no such form, as one that traps nothing, has no value. Two sites that lead to one form count once. The methods share their sites, so they can agree on a difference that is only the sites' scatter. At 30 sites of ten such defects in three compositions, r²SCAN's search was repeated with up to twice the starts and other random shakes. Of their 55 forms, 51 kept their energy within 0.05 eV. The other four differed by 0.3 to 0.5 eV (20 to 35% of r²SCAN's mean gap), two each way, so a search can miss a lower form. In cells four times as large, relaxed again in r²SCAN at the lower cutoff and with no new search, 55 formation energies moved by 0.13 eV, and 39 levels by 0.12 (root mean squares; both about 9% of that gap). Those of charged added O, of two holes and of two trapped electrons moved by up to 0.5. At the same structures, 16 r²SCAN levels differed in VASP by 0.04 eV, and 47 formation energies by 0.08 (root mean squares; 3 and 6% of that gap). From each method's conduction edge, 27 two-electron levels of added O, and of N, F or Cl in an O's place, lay on average 0.60 eV higher in r²SCAN than in the RPA with G₀W₀'s edge, and 0.42 higher in HSE06 (20 and 14% of G₀W₀'s gap). DD-PBE0's and HISS's differed from the RPA's by 2 and 4% of it (root mean squares). No energy or level of this defect in an amorphous film was compared with a measurement, so those and their trends with composition are unchecked. We found no sound measured energy of a peroxide of In, Ga or Zn. In crystals, the enthalpies of making Li₂O₂, SrO₂ and BaO₂ from their metals' oxides and O₂ were compared with measured ones, at 298 K and with r²SCAN's harmonic modes. HSE06's were too high by 0.29 eV for each added O (a root mean square; 49% of their size), which misses our bar of 0.2 eV, DD-PBE0's by 49%, HISS's by 41% and r²SCAN's by 27%. HSE06's changes between metals were off by 17% of the measured changes, within our bar of 50%. HSE06's gap of amorphous InGaZnO₄ is 21% under measured ones, and DD-PBE0's and HISS's are 8 to 9% over."], "members": [{"member": "In:Ga:Zn = 2:1:1, cooled at 10 K/ps", "note": "Over 13 of 16 sites, with a standard error of about 0.09. Hops were searched at 16 sites, which lets a form settle lower.", "r²SCAN": -0.77, "HSE06": -0.87, "DD-PBE0": -1.63, "HISS": -1.81, "HSE06, relaxed": -0.95}, {"member": "In:Ga:Zn = 1:2:1, cooled at 10 K/ps", "note": "Over 15 of 16 sites, with a standard error of about 0.09. Hops were searched at 16 sites, which lets a form settle lower.", "r²SCAN": -1.25, "HSE06": -1.46, "DD-PBE0": -2.38, "HISS": -2.39, "HSE06, relaxed": -1.52}], "agreement": {"margin": 0.13, "all methods": {"on_each_member's_sign": {"agree": 2, "disagree": 0}, "on_each_pair's_order": {"agree": 1, "disagree": 0}}, "HSE06 against r²SCAN": {"on_each_member's_sign": {"agree": 2, "disagree": 0}, "on_each_pair's_order": {"agree": 1, "disagree": 0}, "mean_difference": -0.155, "mean_absolute_difference_as_percent_of_the_mean_size": 15.3, "mean_absolute_difference_in_changes_between_members_as_percent_of_their_mean_size": 22.9}, "DD-PBE0 against r²SCAN": {"on_each_member's_sign": {"agree": 2, "disagree": 0}, "on_each_pair's_order": {"agree": 1, "disagree": 0}, "mean_difference": -0.995, "mean_absolute_difference_as_percent_of_the_mean_size": 98.5, "mean_absolute_difference_in_changes_between_members_as_percent_of_their_mean_size": 56.2}, "HISS against r²SCAN": {"on_each_member's_sign": {"agree": 2, "disagree": 0}, "on_each_pair's_order": {"agree": 1, "disagree": 0}, "mean_difference": -1.09, "mean_absolute_difference_as_percent_of_the_mean_size": 107.9, "mean_absolute_difference_in_changes_between_members_as_percent_of_their_mean_size": 20.8}, "HSE06, relaxed against r²SCAN": {"on_each_member's_sign": {"agree": 2, "disagree": 0}, "on_each_pair's_order": {"agree": 1, "disagree": 0}, "mean_difference": -0.225, "mean_absolute_difference_as_percent_of_the_mean_size": 22.3, "mean_absolute_difference_in_changes_between_members_as_percent_of_their_mean_size": 18.8}}}]}